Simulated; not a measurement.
{"formula": "CsK2V3F12", "space_group": "P-1", "property": "magnetocrystalline anisotropy and orbital moments", "method": {"name": "r²SCAN with spin–orbit coupling, in the projected form, by second variation, without the spins' canting", "program": "dft", "known_error": "Our tests hardly cover such a crystal, and so don't give its error. r²SCAN has no unique form for spins that can tilt. On 60 random magnets with small cells, in the DFT code but with older PAW data and coarser k-meshes, the spin–orbit part in its multicollinear form, which we trust less, differed from the projected form's by a median of 21%, and had the other sign for 6."}, "notes": ["These values belong to the calculated collinear order, which may well not be the real one, and another order would have others.", "The anisotropy field is 2K/M, the magnetic hardness is √(K/μ₀M²), and the bound on the energy product is for a coercivity as large as that field.", "An element's sites are numbered as they come in the structure.", "The remaining notes are on the crystal's structure and ground state.", "The crystal's structure is within 0.1 Å of space group C2/m.", "In our tests on five chlorides and bromides, the gap in r²SCAN with a U was up to 1.5 eV too narrow. We have tested no fluoride, whose gap may be several eV too narrow.", "r²SCAN+U can choose the wrong magnetic order, or give one to a crystal that really has none.", "With a U, an order of the d orbitals can distort a crystal far more than it really does."], "caution": "Some of these results are doubtful; see the notes after them.", "values": {"anisotropy_constant_MJ_per_m3": 0.12, "anisotropy_energy_meV_per_magnetic_atom": 0.08, "easy_axis": "[1 −0.39 −0.11]", "hard_axis": "[−0.17 −0.60 1]", "direction_is_clear_of_the_known_error": null, "anisotropy_field_T": 1.4, "magnetic_hardness_parameter": 1.75, "bound_on_the_energy_product_kJ_per_m3": 10, "spin_magnetisation_T": 0.23, "orbital_moments_μB": {"spins along [1 −0.39 −0.11]": {"V2": -0.042, "V3": -0.041, "V1": -0.041}, "spins along [0.02 1 0.27]": {"V2": -0.038, "V3": -0.016, "V1": -0.015}}}, "structure": {"cell": {"a": 7.308, "b": 7.479, "c": 7.485, "alpha": 60.04, "beta": 65.3, "gamma": 65.28}, "sites": [["Cs", "1a", 0, 0, 0], ["K", "2i", 0.0892, 0.676, 0.6734], ["V", "1d", 0.5, 0, 0], ["V", "1e", 0.5, 0.5, 0], ["V", "1f", 0.5, 0, 0.5], ["F", "2i", 0.2128, 0.028, 0.5557], ["F", "2i", 0.2138, 0.5556, 0.0266], ["F", "2i", 0.2261, 0.122, 0.1252], ["F", "2i", 0.427, 0.1014, 0.7349], ["F", "2i", 0.4277, 0.7246, 0.0994], ["F", "2i", 0.4648, 0.297, 0.3071]], "relaxed_in": "r²SCAN+U (U = 1 eV on V)", "starting_structure": "a calculated one from the Alexandria database"}, "ground_state": {"method": "r²SCAN+U", "program": "dft", "energy_above_hull_meV_per_atom": 45, "magnetic_order": "ferromagnetic", "kind_of_order_is_decided_in_this_method": false}, "notes_on_the_results": {"notes": ["These values may be far off, even in sign, since it is an insulator whose V has 2 of one spin's d orbitals, and none of the other's, over 80% full.", "Spin–orbit coupling is added to the collinear state by second variation. In r²SCAN the spin moments within atomic spheres are V2 1.51, V3 1.52, V1 1.48 μB. This calculation leaves out the U, so its moments and gap differ from the ground state's. Without spin–orbit coupling, and on a rough k-mesh, the gap is about 1.1 eV.", "The easiest direction comes out as [1 −0.39 −0.11]. Spins along [0.02 1 0.27] cost 0.080 meV per magnetic atom more, and along [−0.17 −0.60 1], the hardest, 0.099. The barrier between the first two is K = 0.124 MJ/m³. In our tests on insulators semilocal functionals have missed by as much as this K, so which direction is easiest is in some doubt.", "In meV per magnetic atom, the energy along [0.02 1 0.27] less that along [1 −0.39 −0.11] is made of +0.091 from spin–orbit coupling in second variation and −0.011 from the dipolar fields between the atoms (without a sample's shape). Half the change in each element's spin–orbit energy is Cs −0.001, K +0.000, V +0.084, F +0.009. That splits what two elements cause together equally between them, and would add up to the first part if second order were exact.", "Orbital moments are means over a site's atoms, projected on orthogonalised (Löwdin) atomic orbitals, in second variation, and positive where parallel to the atom's spin.", "The dipolar part is summed over the spin density of the run without spin–orbit coupling. It leaves out each atom's field on itself, taking an atom to be all the points that lie nearest to it. With touching spheres as the atoms, it would be −0.013 meV per magnetic atom, in place of −0.011.", "In its projected form, r²SCAN sees the spin density only along the direction that is being tested, so a tilt of the spins away from that direction has no exchange field. Symmetry lets the spins cant when they lie along some of these directions. The projected form leaves out the energy of that canting, which can exceed the whole anisotropy, and reverse its sign. Second variation in the multicollinear form, which includes canting but can also give an ion a false anisotropy, above all one of spin ½, would make the whole energy along [0.02 1 0.27] less that along [1 −0.39 −0.11] −0.028 meV per magnetic atom, in place of +0.080, and [−0.08 −0.98 1] the easiest direction.", "The finest k-mesh has 288 points, with a smearing of 0.05 eV. The directions are compared by their free energies at that smearing. The PAW data and the cutoff, of 627 eV, are the defaults of the DFT code.", "The anisotropy is for 0 K, and includes the dipolar energy. We haven't tested the orbital moments against measurements. The anisotropy belongs to the distorted crystal, and can be quite different in space group R-3m, with which the relaxation began.", "The remaining notes are on the crystal's structure and ground state.", "The crystal's relaxation moved far from the starting structure.", "The crystal's relaxation began in space group R-3m with 18 atoms in the primitive cell, and didn't keep that symmetry.", "The magnetic order is undecided, since an order that lay near or below parallel spins in rougher runs has no final run on this structure."]}, "run_times": {"this_property": ["r²SCAN single point (18 atoms, 36 k-points, spin-polarised): 97 s on 4 vCPUs (Intel Xeon).", "NumPy and SciPy, dipolar sum over the spin density: 33 s on 4 vCPUs (Intel Xeon).", "r²SCAN single point with force-theorem magnetic anisotropy, continued from the converged state, 2 runs (18 atoms, 36 k-points, 288-point k-mesh for the non-self-consistent bands, spin-polarised): 9.9 to 12 min each on 4 vCPUs (Intel Xeon).", "Together these used 97 vCPU-minutes."]}}